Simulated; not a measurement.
{"formula": "Rh2Pd2Pt3", "space_group": "C2/m", "property": "orbital make-up of the electronic states", "method": {"name": "r²SCAN, with Löwdin's projections of the states", "program": "our DFT code", "known_error": "In our tests on 61 crystals, our DFT code and VASP agreed within 0.05 eV on a centre and 1 point on a share nine times in ten, but another choice of orbitals often changes a share by 10 to 60% of itself, and typically moves a centre by 0.1 eV, or by 0.3 for an early metal's d and 0.7 for a metal's p."}, "notes": ["Our DFT code projects the states on free atoms' orbitals, made orthogonal by Löwdin's method, and our own script averages over energy, so counts and shares are approximate.", "A shell's centre is the mean energy of the middle 80% of its filled states, over all its element's atoms, and its marks are the means around their 10% and 90% points. Its count includes its share of the bonds, so a formally empty shell has one too.", "Energies are from the Fermi level, and states are counted down to −12 eV. A shell may have gaps between its marks, so its centre is a mean and needn't be a level. Weight in a distant band can pull a mark far out, and the centre too.", "Densities of states are of both spins, and are converged to about 5%, except beside narrow peaks and in dips. Those at the Fermi level are averaged over about 0.1 eV, so beside a steep edge they take in its tail.", "The rest of the states lies in shells that aren't named, such as most elements' outer s, or in no orbital, as between the atoms. Most metals' empty p shells aren't projected on, so their neighbours' counts and shares take in part of that weight.", "These states are calculated without spin–orbit coupling, which would split Pt 5d.", "The remaining notes are on the crystal's structure and ground state.", "The magnetic orders were compared without spin–orbit coupling, which is strong on Rh, and can change which is lowest.", "r²SCAN can give a metal moments that are too large, or that the real one lacks, and can choose the wrong order."], "structure": {"cell": {"a": 8.756, "b": 3.874, "c": 6.175, "beta": 98.06}, "sites": [["Rh", "4i", 0.1435, 0, 0.4331], ["Pd", "4i", 0.2877, 0, 0.8549], ["Pt", "2a", 0, 0, 0], ["Pt", "4i", 0.4282, 0, 0.2904]], "relaxed_in": "r²SCAN", "starting_structure": "a calculated one from the Alexandria database"}, "values": {"filled_shells": {"Rh 4d": {"electrons_per_atom": 8.1, "centre_eV": -2.72, "lower_mark_eV": -5.5, "upper_mark_eV": -0.5}, "Pd 4d": {"electrons_per_atom": 9.2, "centre_eV": -3.04, "lower_mark_eV": -5.5, "upper_mark_eV": -0.8}, "Pt 5d": {"electrons_per_atom": 8.9, "centre_eV": -3.4, "lower_mark_eV": -5.7, "upper_mark_eV": -0.7}}, "states_at_the_fermi_level_per_eV_per_atom": 1.28, "mean_states_per_eV_per_atom_in_ranges_from_the_fermi_level": {"−1.5 to 0 eV": 1.39, "−0.3 to 0 eV": 1.48, "0 to 0.3 eV": 1.22, "0 to 1.5 eV": 0.69}, "shares_at_the_fermi_level_percent": {"Pt 5d": 38, "Rh 4d": 37, "Pd 4d": 21, "the rest": 5}, "states_at_the_fermi_level_per_eV_per_atom_of_its_element": {"Rh 4d": 1.63, "Pd 4d": 0.93, "Pt 5d": 1.12}}, "ground_state": {"method": "r²SCAN", "program": "our DFT code", "energy_above_hull_meV_per_atom": 25, "magnetic_order": "ferromagnetic"}, "notes_on_the_results": {"notes": ["Within 1.5 eV of the Fermi level the density of states, per eV and atom and averaged over about 0.1 eV, is highest (1.63) at −0.30 eV. Within 1.5 eV of the Fermi level it is lowest (0.24) at +1.45 eV."]}, "run_times": {"this_property": ["Our DFT code, r²SCAN single point with density of states (7 atoms, 600 k-points, 3,971-point k-mesh for the density of states, spin-polarised): 1.7 min on 16 vCPUs (AMD EPYC)."]}}